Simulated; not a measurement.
{"formula": "ScTi3Sn2C2", "space_group": "P3m1", "property": "plasma frequency and Fermi velocity", "method": {"name": "r²SCAN", "program": "The DFT code and BoltzTraP2 26.3.1", "known_error": "In our tests on 28 metals, its plasma frequencies missed the measured ones by 13% in the median and were mostly too high, most of all in the magnets Fe and FeSn, at 1.7 and 2.6 times the measured."}, "notes": ["BoltzTraP2 interpolated the bands from 1286 irreducible k-points. The sums over the Fermi surface are at 300 K, without spin–orbit coupling. The plasma frequency is Drude's, unscreened. All electrons are taken to have one mean free path λ, which isn't calculated. Correlations that make electrons heavier are left out."], "structure": {"cell": {"a": 3.207, "c": 14.017}, "sites": [["Sc", "1a", 0, 0, 0], ["Ti", "1a", 0, 0, 0.3449], ["Ti", "1b", "1/3", "2/3", 0.5013], ["Ti", "1b", "1/3", "2/3", 0.8323], ["Sn", "1a", 0, 0, 0.667], ["Sn", "1b", "1/3", "2/3", 0.179], ["C", "1c", "2/3", "1/3", 0.4228], ["C", "1c", "2/3", "1/3", 0.9082]], "relaxed_in": "r²SCAN", "starting_structure": "a calculated one from the Open Quantum Materials Database"}, "values": {"plasma_frequency_eV": 3.96, "rms_fermi_velocity_1e5_m_per_s": 4.98, "resistivity_times_mean_free_path_1e-16_ohm_m2": 16.6, "lowest_plasma_frequency_eV": 2.51, "highest_plasma_frequency_eV": 4.51, "resistivity_times_mean_free_path_along_best_axis_1e-16_ohm_m2": 13.2, "resistivity_times_mean_free_path_along_worst_axis_1e-16_ohm_m2": 34.0}, "ground_state": {"method": "r²SCAN", "program": "dft", "energy_above_hull_meV_per_atom": 52, "magnetic_order": "none"}, "notes_on_the_results": {"notes": ["The plasma frequency is 4.51 eV in the ab plane and 2.51 along c, with a root mean square of 3.96. On their own k-mesh, these sums have 0.38 states per eV and atom at the Fermi level.", "The resistivity times λ is 13.2 × 10⁻¹⁶ Ω m² in the ab plane and 34.0 along c, with a harmonic mean of 16.6."]}, "run_times": {"this_property": ["r²SCAN single point with band energies (8 atoms, 432 k-points, bands at 100 k-points): 37 s on 4 vCPUs (Intel Xeon).", "r²SCAN single point with band energies, 6 runs (8 atoms, 432 k-points): from 15 s (bands at 198 k-points) to 27 s (bands at 1,286 k-points) on 16 vCPUs (Intel Xeon), summing to 2.1 min.", "BoltzTraP2, band interpolation and Boltzmann transport, 4 runs (8 atoms, 6 bands): from 5 s (100 irreducible k-points) to 12 s (1,286 irreducible k-points) on 4 vCPUs (Intel Xeon), summing to 29 s.", "Together these used 38 vCPU-minutes."]}}